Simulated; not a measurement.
{"formula": "CsBaCo2Br8", "space_group": "P-1", "property": "relaxed structure and formation energy", "method": {"name": "r²SCAN+U+rVV10 (U = 2.3 eV on Co)", "program": "dft", "known_error": "On oxides and halides with a U in our tests, it missed measured formation enthalpies by 0.03 eV per atom and volumes by 2% on average. Its competing phases and elements may have used any of our builds. Put on one zero, their energies agreed within 0.13 meV per atom in nine of ten, but about one magnetic run in fifty ended in another state."}, "notes": ["A learned potential took the relaxation's first steps, and DFT finished it. No distortion of lower symmetry was looked for, except any that an order of spins or orbitals brings, so the crystal may be unstable against one.", "The hull is built from a list of measured and predicted phases of these elements, in the same method. Most of those were relaxed by a learned potential and then loosely by DFT, which in a few left the potential's cell as it was.", "The energies of the metals with a U, and of O₂, F₂ and Cl₂, each have a shift that is fitted to measured formation enthalpies.", "A label such as Br1 counts that element's sites, in the structure's order.", "The formation energy is relative to bcc Cs, bcc Ba, Co's fitted energy and solid Br₂.", "Our list of phases has no other structure of this formula, so none was compared.", "Its gap is called direct or indirect in the zone of the magnetic cell, which is twice as large as the crystal's primitive cell and folds its bands.", "In our tests on five chlorides and bromides, the gap in r²SCAN with a U was up to 1.5 eV too narrow.", "r²SCAN+U+rVV10 can choose the wrong magnetic order, or give one to a crystal that really has none.", "With a U, an order of the d orbitals can distort a crystal far more than it really does."], "caution": "Some of these results are doubtful; see the notes after them.", "values": {"formation_energy_eV_per_atom": -1.233, "energy_above_hull_meV_per_atom": 112, "band_gap_eV": 0.48, "gap_is_direct": false, "least_direct_gap_eV": 0.49, "density_g_per_cm3": 4.02, "volume_Å3_per_atom": 35.34, "magnetic_order": "antiferromagnetic", "kind_of_order_is_decided_in_this_method": true, "net_moment_μB_per_formula_unit": 0.0, "dimensions_of_bonding": 3, "is_polar": false, "nearest_neighbours_Å": {"Co–Br": 2.39, "Ba–Br": 3.21, "Cs–Br": 3.66}, "neighbours": {"Cs": "12 Br (10 at 3.66 to 3.88 and 2 at 4.53 Å) [distorted CsBr₁₂ cuboctahedron; 2 more Br at 5.41 Å]", "Ba": "6 Br (2 at 3.21, 2 at 3.22 and 2 at 3.24 Å) [BaBr₆ octahedron, angles 86 to 94°]", "Co": "4 Br (2 at 2.39, 1 at 2.40 and 1 at 2.43 Å) [CoBr₄ tetrahedron, angles 106 to 115°]", "Br1, Br2 and Br4": "1 Co at 2.39 to 2.40 Å, 1 Ba at 3.21 to 3.24 Å and 1 Cs at 3.66 to 3.86 Å", "Br3": "1 Co at 2.43 Å and 3 Cs (1 at 3.86, 1 at 3.88 and 1 at 4.53 Å)"}, "lowest_mixture_of_other_formulas": [{"formula": "CoBr2", "space_group": "P-3m1", "share_of_atoms": 0.333, "formation_energy_eV_per_atom": -0.679, "structure_is_from": "the Materials Project"}, {"formula": "CsCoBr3", "space_group": "P6_3/mmc", "share_of_atoms": 0.278, "formation_energy_eV_per_atom": -1.277, "structure_is_by_analogy": true}, {"formula": "BaBr2", "space_group": "Pnma", "share_of_atoms": 0.25, "formation_energy_eV_per_atom": -2.556, "structure_is_from": "the Materials Project"}, {"formula": "CsBr4", "space_group": "P2_1/c", "share_of_atoms": 0.139, "formation_energy_eV_per_atom": -0.894, "structure_is_by_analogy": true}], "energy_above_that_mixture_meV_per_atom": 112}, "structure": {"cell": {"a": 6.884, "b": 7.117, "c": 10.548, "alpha": 71.94, "beta": 89.78, "gamma": 61.23}, "sites": [["Cs", "1a", 0, 0, 0], ["Ba", "1f", 0.5, 0, 0.5], ["Co", "2i", 0.2798, 0.5002, 0.7603], ["Br", "2i", 0.0514, 0.1296, 0.3109], ["Br", "2i", 0.2248, 0.2191, 0.7127], ["Br", "2i", 0.3706, 0.3795, 0.0048], ["Br", "2i", 0.3963, 0.5063, 0.3251]], "relaxed_in": "r²SCAN+U+rVV10 (U = 2.3 eV on Co)", "before_relaxation": {"source": "a calculated one from the Alexandria database", "space_group": "R-3", "cell": {"a": 7.15, "c": 31.331}, "sites": [["Cs", "3a", 0, 0, 0], ["Ba", "3b", 0, 0, 0.5], ["Co", "6c", 0, 0, 0.2535], ["Br", "6c", 0, 0, 0.3276], ["Br", "18f", 0.003, 0.3733, 0.4383]]}}, "notes_on_the_results": {"notes": ["The crystal's relaxation began in space group R-3 with 12 atoms in the primitive cell, and didn't keep that symmetry.", "Through its 6 Br, Ba shares corners with 6 Co. Through its 4 Br, Co shares corners with 3 Ba. That count leaves out Cs.", "Occupations of the d shells' natural orbitals, out of 1 for each spin, with U = 2.3 eV on Co: Co, majority 1.00 × 5 and minority 0.99, 0.95, 0.13 × 2, 0.12.", "The electrons with a U may settle in several states, and this is the lowest that a search found in this cell. The orbitals with a U have less symmetry than the starting structure, and the atoms were free to follow."]}, "run_times": {"relaxation_and_ground_state": ["The learned potential PET-OMat, first guess at the structure, which DFT may not use (12 atoms): 10 s on 4 vCPUs (AMD EPYC).", "r²SCAN+U+rVV10 single point (12 atoms, 25 k-points, spin-polarised): 2.1 min on 4 vCPUs (Intel Xeon).", "r²SCAN+U+rVV10 search for the lowest filling of the orbitals, 3 runs (spin-polarised, light settings): from 2.2 min (24 atoms, 4 k-points) to 11 min (12 atoms, 2×2×2 k-mesh) on 4 vCPUs (Intel Xeon), summing to 20 min.", "r²SCAN+U+rVV10 single point, 2 runs (12 atoms): 35 s (32 k-points, light settings) and 48 s (25 k-points, spin-polarised) on 4 vCPUs (Intel Xeon).", "r²SCAN+U+rVV10 single point, 23 runs (spin-polarised): from 10 s (24 atoms, 16 k-points, light settings) to 43 s (12 atoms, 144 k-points) on 16 vCPUs, summing to 8.2 min.", "r²SCAN+U+rVV10 relaxation, 5 runs (spin-polarised): from 28 s (12 atoms, 108 k-points, 2 steps) to 2.3 min (12 atoms, 108 k-points, 11 steps) on 16 vCPUs, summing to 6.4 min.", "r²SCAN+U+rVV10 single point with band energies, 2 runs (24 atoms, 54 k-points, spin-polarised): 2.1 min (bands at 45 k-points) and 2.6 min (bands at 115 k-points) on 16 vCPUs.", "Together these used 6.7 vCPU-hours."]}}